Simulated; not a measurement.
{"formula": "Y3Rh2Ge2", "space_group": "Pbcm", "property": "electric field gradients and quadrupole couplings", "method": {"name": "r²SCAN", "program": "dft", "known_error": "In our tests on 74 crystals, 83 quadrupole couplings of various elements lay typically 10% from the measured ones, and within 25% four times in five, though small ones can be far off."}, "notes": ["The gradients are for atoms at rest. Vzz is the tensor's principal value of largest size. A coupling is the size of eQVzz/h, for the isotope's tabulated quadrupole moment Q (Stone, IAEA, INDC(NDS)-0833, 2021). A site's number counts its element's sites in the structure's order."], "caution": "Some of these results are doubtful; see the notes after them.", "structure": {"cell": {"a": 5.559, "b": 7.819, "c": 13.243}, "sites": [["Y", "4d", 0.1297, 0.2386, 0.25], ["Y", "8e", 0.3547, 0.6028, 0.1007], ["Rh", "8e", 0.1299, 0.5406, 0.5917], ["Ge", "4c", 0.1534, 0.25, 0], ["Ge", "4d", 0.3686, 0.887, 0.25]], "relaxed_in": "r²SCAN", "starting_structure": "a calculated one from the Materials Project"}, "values": {"sites": {"Y1": {"Vzz_1e21_V_per_m2": -5.0, "asymmetry": 0.66}, "Y2": {"Vzz_1e21_V_per_m2": -5.75, "asymmetry": 0.88}, "Rh": {"Vzz_1e21_V_per_m2": 14.2, "asymmetry": 0.31}, "Ge1": {"Vzz_1e21_V_per_m2": -4.18, "asymmetry": 0.44, "Vzz_axis": "at 23° to its shortest bond (to Rh)", "isotope": "73Ge", "quadrupole_coupling_size_MHz": 19.8, "highest_NQR_line_MHz": 3.25}, "Ge2": {"Vzz_1e21_V_per_m2": -1.16, "asymmetry": 0.07, "Vzz_axis": "at 58° to its shortest bond (to Rh)", "isotope": "73Ge", "quadrupole_coupling_size_MHz": 5.51, "highest_NQR_line_MHz": 0.918}}}, "ground_state": {"method": "r²SCAN", "program": "dft", "energy_above_hull_meV_per_atom": 7, "magnetic_order": "none"}, "notes_on_the_results": {"notes": ["By Löwdin's projections, Ge1's p orbital along the axis of Vzz holds 1.05 electrons, and the two across it 1.04 each on average; Ge2's p orbital along the axis of Vzz holds 1.12 electrons, and the two across it 1.09 each on average. These counts move charge from anions to cations, so they compare only between sites with like neighbours, and to about 0.03 electron. In our tests an imbalance of under 0.2 electron followed the gradient poorly.", "At Y1, Y2 and Rh, a coarser mesh of k-points may change the gradient by up to a quarter, or by 0.04 × 10²¹ V/m² where it is small.", "Where the asymmetry is near 1, Vzz's sign and axis say little."]}, "run_times": {"this_property": ["r²SCAN single point with electric field gradients, 2 runs (28 atoms): 28 s (108 k-points) and 49 s (180 k-points) on 16 vCPUs (Intel Xeon).", "r²SCAN single point (28 atoms, 168 k-points): 86 s on 16 vCPUs (Intel Xeon).", "Together these used 43 vCPU-minutes."]}}